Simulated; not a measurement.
{"material": "amorphous As₂₇Ge₁₈Se₅₅", "nominal_atomic_percent": {"As": 27.0, "Ge": 18.0, "Se": 55.0}, "how_its_cells_were_made": "A learned potential (a NEP) cooled 6 melts of about 100 atoms (starting temperature 1200 K) at 0.7 K/ps, under 0.3 GPa, and another, PET-MAD, annealed them. VASP, in r²SCAN+rVV10 without spin, then relaxed each glass's atoms and volume at 0 K. The melts were cooled under a load, which was chosen to bring six trial glasses near their measured densities. So fast a quench leaves more disorder than a real glass has, and the composition may really crystallise or unmix.", "cell": "Number 5 of 6. One cell's values scatter about the glass's.", "atoms_in_the_cell": {"As": 26, "Ge": 18, "Se": 54}, "structure": {"method": "A learned potential's quench, last relaxed in r²SCAN+rVV10 by our DFT code.", "cubic_cell_side_angstrom": 14.225, "positions_angstrom": {"As": [[12.08, 13.1, 11.96], [6.05, 5.04, 6.09], [2.76, 3.28, 0.43], [7.66, 5.8, 10.32], [0.53, 7.93, 5.01], [10.03, 6.47, 1.59], [11.45, 3.78, 6.68], [9.42, 5.18, 7.27], [0.52, 7.35, 0.35], [10.02, 13.78, 10.66], [8.16, 7.42, 2.92], [12.61, 8.78, 8.12], [4.96, 3.47, 9.29], [13.9, 13.29, 10.26], [5.78, 1.48, 5.95], [9.76, 2.66, 12.54], [7.13, 3.32, 10.53], [9.49, 10.31, 7.1], [12.75, 5.98, 13.85], [4.69, 12.76, 11.72], [4.88, 12.39, 0.07], [6.77, 11.49, 11.16], [11.53, 8.27, 2.54], [8.06, 11.96, 2.31], [4.48, 3.34, 5.0], [4.31, 5.41, 7.83]], "Ge": [[12.93, 1.0, 9.03], [6.4, 5.19, 13.6], [10.97, 13.46, 6.64], [11.44, 2.3, 0.97], [5.04, 1.16, 8.27], [2.17, 0.85, 2.38], [4.1, 9.46, 10.38], [12.24, 9.43, 13.15], [10.29, 0.2, 3.51], [5.51, 9.42, 1.87], [0.07, 11.52, 4.26], [10.23, 2.12, 5.2], [1.88, 1.72, 9.99], [2.6, 13.51, 4.98], [6.79, 10.79, 8.81], [10.67, 4.9, 3.34], [1.42, 8.07, 8.56], [4.38, 6.03, 1.66]], "Se": [[9.19, 2.95, 0.68], [3.96, 10.14, 0.26], [6.15, 11.03, 3.49], [7.95, 0.07, 2.95], [12.97, 0.5, 6.69], [10.81, 12.35, 4.57], [8.97, 0.39, 12.66], [11.88, 5.68, 5.28], [7.66, 11.83, 6.86], [8.53, 9.12, 8.95], [12.97, 9.42, 5.76], [8.27, 6.25, 12.61], [2.87, 11.25, 11.34], [4.96, 13.66, 5.06], [1.69, 1.49, 4.62], [0.68, 5.57, 12.93], [8.77, 3.61, 4.02], [2.8, 7.47, 10.41], [9.12, 0.75, 6.8], [4.67, 10.01, 8.13], [11.73, 0.04, 1.63], [7.51, 3.68, 7.46], [9.95, 5.32, 9.63], [0.05, 2.94, 9.1], [9.74, 8.96, 3.97], [2.43, 4.84, 2.27], [0.78, 1.95, 0.83], [2.47, 8.36, 6.46], [6.42, 4.78, 1.72], [13.77, 6.64, 8.22], [2.78, 4.04, 6.59], [10.79, 1.7, 9.81], [2.21, 12.72, 2.67], [6.32, 2.99, 12.75], [11.33, 10.86, 11.47], [1.13, 9.44, 3.29], [11.67, 7.35, 12.19], [4.37, 6.46, 13.54], [1.54, 11.94, 6.28], [12.15, 2.46, 12.95], [3.24, 3.43, 10.92], [6.13, 9.23, 11.61], [0.16, 9.99, 9.17], [11.15, 11.77, 8.26], [7.47, 8.53, 0.9], [4.42, 7.78, 3.23], [2.85, 0.25, 8.4], [11.03, 9.98, 0.9], [4.21, 1.61, 1.47], [0.37, 9.41, 13.36], [1.02, 0.4, 11.76], [12.52, 3.6, 2.62], [7.25, 12.09, 0.03], [6.67, 0.15, 9.48]]}}, "density": {"method": "The volume that VASP's r²SCAN+rVV10 gave after the learned potential's quench.", "known_error": "It was about 4% under the measured density in 32 chalcogenide glasses and films.", "g_per_cm3": 4.34}, "thermal_conductivity": {"method": "Calculated by the harmonic theory of Allen and Feldman, in r²SCAN+rVV10 without spin, by our plane-wave PAW DFT code. That relaxed the cell's atoms again at its volume, to 0.003 eV/Å, and found its force constants by perturbation theory, at 300 eV and Γ. They were interpolated to 4×4×4 wavevectors, with the long-ranged forces of the Born charges. A mode's diffusivity sums its couplings to the others by the heat flux, and we gave that sum's delta function a Gaussian's standard deviation of 0.43 meV, which is four spacings of the lower half of the modes. The modes have Bose–Einstein statistics, and the structure is frozen at every temperature. Anharmonicity, the long free paths of sound waves, any electrons' heat and a film's interfaces are left out.", "known_error": "It usually reads low, and it failed its check on changes. For about 35 chalcogenide glasses and films at room temperature, it gave a median of about 0.75 of the measured value, and 0.6 to 1.15 for eight in ten. Most bulk selenides read about 0.7, as did Ge₂Sb₂Te₅, the best-measured film, while one laboratory's films and two Te-rich glasses mostly read high. It followed the changes among bulk Ge–Ga–Se glasses, but among like tellurides it did worse than assuming none. Other temperatures are unchecked, and many such glasses soften or crystallise below 600 K.", "at_300_k_w_per_m_k": 0.119, "along_x_y_and_z_at_300_k_w_per_m_k": [0.106, 0.114, 0.137], "by_temperature_w_per_m_k": {"100 K": 0.106, "150 K": 0.113, "200 K": 0.116, "250 K": 0.118, "300 K": 0.119, "400 K": 0.12, "500 K": 0.12, "600 K": 0.121}}, "dielectric_response": {"method": "Perturbation theory in r²SCAN+rVV10 by our DFT code, on one shifted k-point, with the ions' part from the harmonic modes at Γ. One soft mode can dominate that part in a cell.", "known_error": "These weren't checked against measurements, and defect levels in a quenched cell's gap can inflate them. In 99 chalcogenide cells the electronic constant was a median 6% above that of a method in VASP, and the static one 9%.", "electronic_dielectric_constant": 7.11, "static_dielectric_constant": 9.6, "mean_born_charges_e": {"As": 0.99, "Ge": 2.28, "Se": -1.24}}, "run_times": ["r²SCAN+rVV10 relaxation, perturbation theory with a field and Allen–Feldman sums in our DFT code (98 atoms): 1,127 s on 16 vCPUs (AMD EPYC)."]}